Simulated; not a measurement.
{"formula": "La4CuGa3", "space_group": "P4/mmm", "property": "plasma frequency and Fermi velocity", "method": {"name": "r²SCAN", "program": "The DFT code and BoltzTraP2 26.3.1", "known_error": "In our tests on 28 metals, its plasma frequencies missed the measured ones by 13% in the median and were mostly too high, most of all in the magnets Fe and FeSn, at 1.7 and 2.6 times the measured."}, "notes": ["BoltzTraP2 interpolated the bands from 1634 irreducible k-points. The sums over the Fermi surface are at 300 K, without spin–orbit coupling. The plasma frequency is Drude's, unscreened. All electrons are taken to have one mean free path λ, which isn't calculated. Correlations that make electrons heavier are left out."], "structure": {"cell": {"a": 3.662, "c": 15.631}, "sites": [["La", "2g", 0, 0, 0.1183], ["La", "2g", 0, 0, 0.3716], ["Cu", "1c", 0.5, 0.5, 0], ["Ga", "1d", 0.5, 0.5, 0.5], ["Ga", "2h", 0.5, 0.5, 0.2412]], "relaxed_in": "r²SCAN", "starting_structure": "a calculated one from the Alexandria database"}, "values": {"plasma_frequency_eV": 3.56, "rms_fermi_velocity_1e5_m_per_s": 4.58, "resistivity_times_mean_free_path_1e-16_ohm_m2": 21.1, "lowest_plasma_frequency_eV": 3.48, "highest_plasma_frequency_eV": 3.6, "resistivity_times_mean_free_path_along_best_axis_1e-16_ohm_m2": 19.7, "resistivity_times_mean_free_path_along_worst_axis_1e-16_ohm_m2": 24.5}, "ground_state": {"method": "r²SCAN", "program": "dft", "energy_above_hull_meV_per_atom": 80, "magnetic_order": "none"}, "notes_on_the_results": {"notes": ["The plasma frequency is 3.60 eV in the ab plane and 3.48 along c, with a root mean square of 3.56. On their own k-mesh, these sums have 0.61 states per eV and atom at the Fermi level.", "The resistivity times λ is 19.7 × 10⁻¹⁶ Ω m² in the ab plane and 24.5 along c, with a harmonic mean of 21.1."]}, "run_times": {"this_property": ["r²SCAN single point with band energies, 2 runs (8 atoms, 256 k-points): 19 s (bands at 45 k-points) and 23 s (bands at 110 k-points) on 4 vCPUs (AMD EPYC).", "r²SCAN single point with band energies, 7 runs (8 atoms, 256 k-points): from 13 s (bands at 255 k-points) to 36 s (bands at 1,634 k-points) on 16 vCPUs (AMD EPYC), summing to 2.1 min.", "BoltzTraP2, band interpolation and Boltzmann transport, 5 runs (8 atoms): from 10 s (8 bands, 45 irreducible k-points) to 42 s (9 bands, 1,634 irreducible k-points) on 4 vCPUs (AMD EPYC), summing to 89 s.", "Together these used 42 vCPU-minutes."]}}